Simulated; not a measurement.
{"formula": "GaPO4", "space_group": "P3_121", "property": "point defect", "of": {"defect": "interstitial Li"}, "method": {"name": "HSE06 supercell at one k-point, with the atoms held where r²SCAN left them after a search in PBEsol, and corrected for its size", "program": "VASP 6.6.1, with our DFT code for the band gap and the permittivities, and pydefect 0.10.1 for the correction", "known_error": "This sort of defect wasn't checked systematically, but donors' levels deeper than 0.1 eV were 0.3 eV from measured ones on average, and anion vacancies' 0.5 eV."}, "notes": ["Charges from +1 to −1 were calculated, in a supercell of 72 atoms whose images lie 9.8 Å apart. There, at one mean-value k-point, away from Γ, VASP relaxed seven defect structures with PBEsol, and then, with r²SCAN, the best at each charge that the defect held. A relaxation stops, often at its first step in the second functional, once it is predicted to gain under 4 meV more in the first or 8 meV in the second, and that gain is counted. One that runs out of steps may have up to 50 meV left. The size correction (after Kumagai and Oba) uses a static permittivity of 5.5 to 5.6 by axis.", "Only its likeliest places were calculated, so a lower one may have been missed. Only the nearest neighbours are listed, so longer bonds may be left out.", "The remaining notes are on the crystal's structure and ground state.", "The gap in r²SCAN is typically 20 to 30% too narrow, by our tests."], "caution": "Some of these results are doubtful; see the notes after them.", "values": {"host_band_gap_eV": 6.68, "stable_charges": null, "transition_levels": null}, "structure": {"cell": {"a": 4.904, "c": 11.082}, "sites": [["Ga", "3a", 0.4561, 0, "1/3"], ["P", "3b", 0.4559, 0, "5/6"], ["O", "6c", 0.0886, 0.6808, 0.2746], ["O", "6c", 0.1343, 0.7259, 0.7951]], "relaxed_in": "r²SCAN", "starting_structure": "a measured one from the Crystallography Open Database"}, "ground_state": {"method": "r²SCAN", "program": "our DFT code", "energy_above_hull_meV_per_atom": 0, "magnetic_order": "none"}, "notes_on_the_results": {"notes": ["VASP then ran HSE06 on three of the defect's structures and on the perfect cell, with the atoms held. Those are the states that were stable in r²SCAN or might become so, and the hybrid hasn't tested any other charge. The valence-band top is the perfect cell's highest level, moved by r²SCAN's step from its k-point to the true top, and the gap of 6.7 eV is HSE06's by our DFT code.", "The study in r²SCAN has these doubts. A charge more negative than 0 would be unusual for this defect, and isn't counted. By this method an electron also traps itself in the perfect crystal, by 0.41 eV, so no more than the rest of its depth binds it to the defect. Whether a charge more negative than 0 is stable isn't known, since that turns on an energy that this method can't give. The hybrid ran only on its structures, so a level beside a charge of −1 isn't settled here either.", "As the Fermi level rises through the gap, the defect's charge seems to go from +1 to −1. (+1/−1) isn't settled, and came out 5.52 eV above the valence-band top and 1.17 eV below the conduction-band bottom. It takes more than one electron at once (negative U), and there the charge 0 lies 0.42 eV higher.", "Counting from the valence-band top, the study from r²SCAN's energies, in the same gap, has (+1/0) at 5.04 eV; (0/−1) unsettled at 5.75 eV. That study's energy at a charge of 0 isn't plain r²SCAN's, whose self-interaction tends to spread a carrier. The trapped electron's energy is taken from its orbital, as calculated in the same structure without that carrier. Not all of that study's levels are settled.", "At a charge of +1, it has 4 O at 1.95 Å. At a charge of −1, it has 4 O at 1.89 to 2.24 Å, and 2 O atoms have moved 1.2 to 1.5 Å off their sites.", "With self-interaction taken out, the study in r²SCAN traps an electron 1.64 eV from the conduction-band bottom, at a charge of 0. Methods can differ by half an eV or more on such a carrier, even on one structure.", "At a charge of −1 the defect has more electrons than its kind usually holds. The extra electrons may be trapped on the host's atoms beside it, and no run shows whether they would be lower if trapped far away.", "HSE06 often makes so wide a gap too narrow, by a few tenths of an eV or, in the widest, by over 2 eV, so levels may lie further from one edge or both than is given, and one just inside the true gap may be missed."]}, "run_times": {"this_property": ["Our DFT code, r²SCAN single point (18 atoms, 50 k-points): 16 s on 4 vCPUs (Intel Xeon).", "Our DFT code, HSE06 single point with band energies (18 atoms, 36 k-points, bands at 1 k-point): 44 s on 16 vCPUs (AMD EPYC).", "Our DFT code, r²SCAN single point with band energies (18 atoms, 108 k-points, bands at 4 k-points): 16 s on 4 vCPUs (AMD EPYC).", "Our DFT code, r²SCAN DFPT Γ-point phonons, permittivity and Born charges with their ground state (18 atoms, 50 k-points, further k-points of its own for the field's response): 2.3 min on 4 vCPUs (Intel Xeon Platinum 8259CL).", "pydefect, finite-size charge corrections, 13 runs: 2 to 3 s each on 4 vCPUs, summing to 31 s.", "Its runs, timed or not, include those on the perfect crystal, and the semilocal search for the defect's structures."]}}